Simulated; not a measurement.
{"title": "On bare α-Al₂O₃(0001), Hhfac hands one hfac to one Al atom, while the rest of it bonds to an O atom", "sort": "barrier of a ligand's transfer to an oxide", "process": "A model of a step in thermal atomic layer etching. Materials and reagents are varied systematically, so this pair needn't be a known or workable etch.", "equation": "O* + Hhfac → O–H* + hfac*", "notation": "A star marks what is bound to the surface. Each gas is the one written molecule, though some would condense or form dimers, as those of Al and Ga do strongly. hfac is hexafluoroacetylacetonate.", "surface": "bare α-Al₂O₃(0001). The reacting atom is one of the top Al atoms, chosen for its low coordination. It starts with 3 O as neighbours. Only paths that hand the ligand to that atom were searched.", "series": [{"series": "On oxides, Hhfac hands one hfac to a metal atom, while the rest of it bonds to an O atom", "what_changes": "the surface", "here": "bare α-Al₂O₃(0001)"}, {"series": "On bare α-Al₂O₃(0001), HL hands one L to one Al atom, while the rest of it bonds to an O atom", "what_changes": "the ligand L", "here": "hfac"}], "method": {"slab": "The slab was cut from the bulk crystal, with 4 Al–O₃–Al layers, of which the lowest is held. Its back is bare and relaxed. For this record DFT relaxed all but the 35 held atoms of the slab's 140 (Al₅₆O₈₄), in a periodic cell of 12.58 by 12.58 Å at 120° (1.37 nm²) that is 27.5 Å high.", "dft": "Plane-wave PAW DFT, with a cutoff of 570 eV (around which the plane waves fade out), the Γ point alone, Gaussian smearing of 0.02 eV and a dipole correction. Each gas is one molecule in a box, at the same cutoff. Structures were converged on r²SCAN+rVV10's own forces, to 0.03 eV/Å unless a doubt says otherwise, by our optimiser, in which a learned potential only chooses the next point. Each energy is then a single point with a search for lower electronic states, magnetic ones included. The values in HSE06-D3(BJ), rev-vdW-DF2, RPBE and ωB97M-V are such single points on r²SCAN+rVV10's structures, and not those methods' own minima or saddles. RPBE has no dispersion term, so can put a state that dispersion binds, as it does a large adsorbed molecule, far too high.", "search": "Paths were searched with the potential PET-MAD (PET-MAD-S 1.6, learned from r²SCAN without spin), with D3(BJ) added. From 16 choices of reacting atoms it relaxed 288 poses with the bonds half made, tried to climb from 46 of them to saddles, and drove the bonds from 20 other starts, and found 18 paths, repeats included. The choices were of these sorts: H goes to a bridging O of the same Al atom; H goes to a bridging O that isn't bonded to that Al atom. 3 of the lowest paths were then tried in DFT. The record gives one that runs downhill from the gas if there is one, and otherwise the lowest, preferring those without side reactions. Each saddle has a negative curvature in DFT, and was followed down on both sides. A lower path, or another reaction altogether, may exist. Any barrier between the gas and the path's start wasn't searched for in DFT.", "zero_point_terms": "They are harmonic, from the vibrations of 11 atoms at and around the reacting bonds, with all the others held. None is given for a value whose free molecule isn't wholly among those atoms.", "warnings": "The optimiser's points go through the program's interface for dynamics, which can warn of a trajectory's energy whenever the search jumps to an unrelated structure. A real change of electronic state at a given structure shows against its single point, and is then listed as a doubt."}, "known_errors": ["This sort of step hasn't been checked against measurements on surfaces.", "A search with twice the effort and another seed led DFT to a highest saddle or a product over 0.1 eV lower in 8 of 28 repeated cases (by up to 1.19 eV), and to another sort of outcome in 3. On bare oxides alone, it found a lower one in 4 of 7. A finer k-mesh changed 14 cases' energies by 0.003 eV on average (0.4% of their mean size), and by at most 0.01.", "Molecules and crystals passed our check of the changes between like cases, against measured or tabulated enthalpies, which include the vibrations that these energies lack. r²SCAN+rVV10's mean errors, with their shares of the enthalpies' mean size, were 0.17 eV (5%) for 19 sublimations of halides, 0.10 eV (9%) for 13 gaseous dimers and adducts, 0.31 eV (33%) for 9 gas reactions that each exchange two to four F for Cl (half of it from InF₃ alone) and 0.33 eV (35%) for 4 reactions that form gaseous acetylacetonates. In the first two groups its values mostly lie above the enthalpies. On r²SCAN+rVV10's structures the four shares were 4, 8, 50 and 52% in HSE06-D3(BJ); 11, 10, 39 and 46% in rev-vdW-DF2; 43, 42, 41 and 53% in RPBE; 4, 5, 35 and 24% in ωB97M-V.", "Energies are electronic ones, extrapolated to no smearing, with no zero-point, thermal or entropy terms and no spin–orbit coupling. They hold for this slab and coverage, and the slab's size wasn't varied for this case."], "doubts": ["Some of these results are doubtful; see the notes after them."], "reacting_bonds": {"site_and_mechanism": "H goes to a bridging O that isn't bonded to that Al atom", "bonds_to_form": ["O154–Al139", "H141–O133"], "bonds_to_break": ["H141–O154"]}, "outcome": "One saddle was found on the path.", "values": [{"quantity": "barrier, for a later part of the step"}, {"quantity": "saddle's energy from the gas, for a later part of the step"}, {"quantity": "reverse barrier, for a part of the step"}, {"quantity": "largest rise, for a later part of the step"}, {"quantity": "reaction energy", "definition": "The energy of the path's end less that of the reactants apart. It's negative where the step releases energy. The product is the minimum in which this path ends, and may not be the lowest.", "eV": {"r²SCAN+rVV10": -2.31, "HSE06-D3(BJ)": -2.0, "rev-vdW-DF2": -1.94, "RPBE": -0.45, "ωB97M-V": -2.25}, "agreement": "The slab's 4 methods with dispersion agree on the sign, and span 0.37 eV, or 16% of r²SCAN+rVV10's value. RPBE, without dispersion, has the same sign as r²SCAN+rVV10."}, {"quantity": "reaction energy once the surface has settled", "definition": "The same equation's energy, with the surface after in the lowest form that a separate search found for the ligand on that atom. It was relaxed by DFT, at a cutoff of 570 eV throughout, and no path to it was calculated. This record's doubts don't cover that form. The surface's own O may have changed sites or bonds in it.", "eV": {"r²SCAN+rVV10": -3.11, "rev-vdW-DF2": -2.71, "RPBE": -1.6, "HSE06-D3(BJ)": -3.02, "ωB97M-V": -3.04}, "agreement": "The slab's 4 methods with dispersion agree on the sign, and span 0.40 eV, or 13% of r²SCAN+rVV10's value. RPBE, without dispersion, has the same sign as r²SCAN+rVV10."}], "notes": ["In the potential, 11 of the 18 paths that were found reached the product with no saddle.", "The bond H141–O133 is already made at the path's start, so the reagent is chemically bound there, and any barrier to that bond's forming is unknown.", "No rate is given, since the barrier or the vibrations that were calculated don't support one."], "states": {"about": "All of these are r²SCAN+rVV10's, unless a key names another method. An atom's number is its place in the cell, and a bonded neighbour is any atom within about 1.3 times the sum of the covalent radii, which at a saddle can be a mere contact. Energies count from the surface before the step, with any arriving gas far away. An imaginary wavenumber is from DFT's curvature along a direction that the optimiser's model gave, so its size is a lower limit. Stiff vibrations are the harmonic ones above 1300 cm⁻¹, of the atoms around the reacting bonds alone. A slab's gap and edges are those of the whole thin slab at its k-points, surface states and underside included, so they aren't the material's own. Where a molecule has no bound empty level, its LUMO is a state of its box. The dipole is the whole cell's, and is positive where its positive end is on top.", "in_order": [{"state": "the surface before the step", "is": "a minimum", "bonded_neighbours_Å": {"O133": "Al135 1.69, Al107 1.80, Al105 1.89", "Al139": "O130 1.69, O126 1.69, O118 1.69"}, "bader_charges_e": {"O133": -1.71, "Al139": 2.55}, "gap_eV": {"r²SCAN+rVV10": 5.37, "HSE06-D3(BJ)": 6.18}, "band_edges_from_the_vacuum_eV": {"r²SCAN+rVV10": {"highest_filled": -6.65, "lowest_empty": -1.28}, "HSE06-D3(BJ)": {"highest_filled": -7.37, "lowest_empty": -1.19}}, "dipole_e_Å": 0.01}, {"state": "the arriving gas", "is": "a molecule of C₅H₂O₂F₆", "lengths_Å": {"H141–O154": 1.01}, "stiff_vibrations_per_cm": [1419, 1541, 2887], "bonded_neighbours_Å": {"H141": "O154 1.01", "O154": "H141 1.01, C149 1.31"}, "bader_charges_e": {"H141": 0.65, "O154": -1.16}, "homo_lumo_gap_eV": {"r²SCAN+rVV10": 3.76, "HSE06-D3(BJ)": 4.67}}, {"state": "the path's start", "is": "a minimum", "energy_eV": -2.94, "lengths_Å": {"O154–Al139": 3.13, "H141–O133": 0.97, "H141–O154": 1.86}, "stiff_vibrations_per_cm": [1679, 3592], "bonded_neighbours_Å": {"O133": "H141 0.97, Al135 1.82, Al107 1.89, Al105 1.99", "Al139": "O130 1.72, O118 1.73, O126 1.75, O142 1.85", "H141": "O133 0.97", "O154": "C149 1.22"}, "bader_charges_e": {"O133": -1.55, "Al139": 2.59, "H141": 0.66, "O154": -1.17, "sum over the atoms from the gas": -0.29}, "gap_eV": {"r²SCAN+rVV10": 2.74, "HSE06-D3(BJ)": 3.91}, "dipole_e_Å": 0.02, "other_bonds_since_the_reactants": "O79–Al135, O86–Al135, O94–Al135, Al134–F152, Al138–F145 and Al139–O142 formed"}, {"state": "the saddle", "is": "a saddle", "energy_eV": -2.25, "lengths_Å": {"O154–Al139": 2.13, "H141–O133": 0.99, "H141–O154": 1.68}, "angles_deg": {"H141–O154–Al139": 87, "O154–H141–O133": 153}, "imaginary_wavenumber_per_cm": 99, "stiff_vibrations_per_cm": [1538, 3233], "bonded_neighbours_Å": {"O133": "H141 0.99, Al135 1.76, Al107 1.92, Al105 2.03", "Al139": "O118 1.74, O130 1.74, O126 1.78, O142 2.02, O154 2.13", "H141": "O133 0.99", "O154": "C149 1.26, Al139 2.13"}, "bader_charges_e": {"O133": -1.57, "Al139": 2.59, "H141": 0.66, "O154": -1.26, "sum over the atoms from the gas": -0.26}, "gap_eV": {"r²SCAN+rVV10": 2.41, "HSE06-D3(BJ)": 3.61}, "dipole_e_Å": 0.2, "other_bonds_since_the_reactants": "Al138–F145 and Al139–O142 formed"}, {"state": "the path's end", "is": "a minimum", "energy_eV": -2.31, "lengths_Å": {"O154–Al139": 2.23, "H141–O133": 0.99, "H141–O154": 1.67}, "stiff_vibrations_per_cm": [1551, 3235], "bonded_neighbours_Å": {"O133": "H141 0.99, Al135 1.78, Al107 1.91, Al105 2.03", "Al139": "O118 1.74, O130 1.74, O126 1.78, O142 2.01, O154 2.23", "H141": "O133 0.99", "O154": "C149 1.26, Al139 2.23"}, "bader_charges_e": {"O133": -1.57, "Al139": 2.59, "H141": 0.66, "O154": -1.24, "sum over the atoms from the gas": -0.28}, "gap_eV": {"r²SCAN+rVV10": 2.3, "HSE06-D3(BJ)": 3.49}, "dipole_e_Å": 0.37, "other_bonds_since_the_reactants": "Al135–F153, Al138–F145 and Al139–O142 formed"}]}, "structures": {"about": "Positions in Å of the reacting groups and the atoms that hold them, with the vacuum along +z. The minima and saddles are r²SCAN+rVV10's. The slab is periodic in its plane, so two bonded atoms may be printed a cell apart.", "the path's start": "Al105 -2.76 6.70 11.46; Al107 -0.90 4.59 11.72; O118 -2.05 3.58 12.58; O126 -3.83 5.73 12.65; O130 -4.88 3.11 12.52; O133 -1.23 6.21 12.64; Al134 0.93 2.59 13.00; Al135 0.09 7.31 12.04; Al138 -2.68 -0.47 13.03; Al139 -3.61 4.07 13.16; H141 -1.41 6.12 13.59; O142 -3.64 3.36 14.87; C143 -2.81 2.52 15.32; C144 -3.39 1.12 15.65; F145 -2.66 0.05 14.99; F146 -3.23 0.81 16.93; F147 -4.63 0.97 15.30; C148 -1.48 2.72 15.61; C149 -0.87 3.98 15.43; C150 0.66 3.96 15.70; F151 0.96 3.61 16.94; F152 1.22 2.86 14.91; F153 1.30 5.03 15.36; O154 -1.37 5.05 15.11; H155 -0.89 1.89 15.97", "the saddle": "Al105 -2.76 6.72 11.37; Al107 -0.91 4.60 11.68; O118 -2.04 3.57 12.55; O126 -3.81 5.72 12.59; O130 -4.84 3.14 12.56; O133 -1.28 6.20 12.67; Al134 0.90 2.60 12.73; Al135 0.09 7.31 12.74; Al138 -2.70 -0.49 12.98; Al139 -3.55 4.08 13.25; H141 -1.82 6.06 13.49; O142 -3.57 2.76 14.78; C143 -2.51 2.38 15.33; C144 -2.53 0.95 15.91; F145 -2.88 -0.05 14.96; F146 -1.36 0.56 16.38; F147 -3.45 0.84 16.85; C148 -1.38 3.16 15.60; C149 -1.46 4.52 15.32; C150 -0.32 5.42 15.85; F151 -0.57 5.78 17.12; F152 0.86 4.82 15.81; F153 -0.23 6.58 15.14; O154 -2.41 5.11 14.74; H155 -0.52 2.75 16.10", "the path's end": "Al105 -2.75 6.73 11.35; Al107 -0.91 4.62 11.67; O118 -2.04 3.58 12.54; O126 -3.81 5.72 12.58; O130 -4.84 3.13 12.57; O133 -1.27 6.22 12.65; Al134 0.90 2.60 12.65; Al135 0.09 7.30 13.02; Al138 -2.69 -0.49 12.96; Al139 -3.55 4.08 13.23; H141 -1.87 6.07 13.42; O142 -3.45 2.82 14.79; C143 -2.36 2.47 15.28; C144 -2.28 1.03 15.84; F145 -2.83 0.06 14.99; F146 -1.04 0.63 16.08; F147 -3.00 0.93 16.96; C148 -1.24 3.29 15.51; C149 -1.38 4.65 15.26; C150 -0.24 5.57 15.74; F151 -0.46 6.03 16.96; F152 0.96 5.05 15.67; F153 -0.18 6.79 14.95; O154 -2.38 5.22 14.76; H155 -0.34 2.89 15.94"}, "notes_on_the_results": {"doubts": ["At the path's start H141–O154 parted already. No saddle was located for that, and one may lie higher.", "Another proposed path, which might be lower, came to nothing in DFT. It reacted in another way first.", "One of the potential's lowest adsorbed complexes reacted as DFT relaxed it, by this step or another, so there may be a way with no barrier."]}, "run_times": ["search for a molecule's low forms with the learned potential OrbMol-v2 (15 atoms): 82 s on 8 vCPUs (AMD EPYC).", "search for the step's paths with the learned potential PET-MAD and D3(BJ) (155 atoms): 7,542 s on 16 vCPUs (AMD EPYC).", "r²SCAN+rVV10 relaxation, with the learned potential PET-MAD choosing the steps, 6 runs (140 to 155 atoms): 36 to 257 s each on 16 vCPUs (AMD EPYC).", "r²SCAN+rVV10 single point, with a search for lower electronic states, 9 runs (140 to 155 atoms): 47 to 128 s each on 16 vCPUs (AMD EPYC, Intel Xeon).", "r²SCAN+rVV10 relaxation of a molecule in the DFT code, with the learned potential PET-MAD choosing the steps (15 atoms): 44 s on 8 vCPUs (AMD EPYC).", "r²SCAN+rVV10 single point of a molecule in the DFT code, with a search for lower electronic states (15 atoms): 38 s on 8 vCPUs (AMD EPYC).", "r²SCAN+rVV10 search for saddles and their ends in the DFT code, with the learned potential PET-MAD choosing the steps (155 atoms): 3,424 s on 16 vCPUs (AMD EPYC).", "rev-vdW-DF2 single point of a molecule in the DFT code, with a search for lower electronic states (15 atoms): 22 s on 8 vCPUs (AMD EPYC).", "RPBE single point of a molecule in the DFT code, with a search for lower electronic states (15 atoms): 12 s on 8 vCPUs (AMD EPYC).", "HSE06-D3(BJ) single point of a molecule in the DFT code, with a search for lower electronic states, 2 runs (15 atoms): 17 to 19 s each on one H200.", "ωB97M-V single point of a molecule in the DFT code, with a search for lower electronic states, 2 runs (15 atoms): 18 to 22 s each on one H200.", "rev-vdW-DF2 single point, with a search for lower electronic states, 2 runs (140 to 155 atoms): 32 to 42 s each on 16 vCPUs (AMD EPYC).", "RPBE single point, with a search for lower electronic states, 2 runs (140 to 155 atoms): 20 to 28 s each on 16 vCPUs (AMD EPYC).", "HSE06-D3(BJ) single point, with a search for lower electronic states (140 atoms): 16 s on one H200.", "ωB97M-V single point, with a search for lower electronic states (140 atoms): 20 s on one H200.", "rev-vdW-DF2 single points on 3 structures in the DFT code, with a search for lower electronic states (155 atoms): 180 s on 16 vCPUs (AMD EPYC).", "RPBE single points on 3 structures in the DFT code, with a search for lower electronic states (155 atoms): 175 s on 16 vCPUs (AMD EPYC).", "HSE06-D3(BJ) single points on 3 structures in the DFT code, with a search for lower electronic states (155 atoms): 55 s on one H200.", "ωB97M-V single points on 3 structures in the DFT code, with a search for lower electronic states (155 atoms): 102 s on one H100.", "r²SCAN+rVV10 force constants by finite differences in the DFT code, 4 runs (140 to 155 atoms): 524 to 1,026 s each on 16 vCPUs (AMD EPYC).", "r²SCAN+rVV10 force constants by finite differences in the DFT code (15 atoms): 98 s on 8 vCPUs (AMD EPYC).", "search for low forms with the learned potential PET-MAD and D3(BJ), 4 runs (142 to 155 atoms): 1,473 to 5,005 s each on 16 vCPUs (AMD EPYC, Intel Xeon).", "search for low forms with the learned potential PET-MAD and D3(BJ) (140 atoms): 2,277 s on 32 vCPUs (Intel Xeon).", "HSE06-D3(BJ) single point, with a search for lower electronic states (155 atoms): 22 s on one H100.", "ωB97M-V single point, with a search for lower electronic states (155 atoms): 39 s on one H100.", "r²SCAN+rVV10 relaxation of a molecule in the DFT code, with the learned potential OrbMol-v2 choosing the steps (15 atoms): 27 s on 16 vCPUs (AMD EPYC).", "r²SCAN+rVV10 single point of a molecule in the DFT code, with a search for lower electronic states (15 atoms): 29 s on 16 vCPUs (AMD EPYC).", "rev-vdW-DF2 single point of a molecule in the DFT code, with a search for lower electronic states (15 atoms): 20 s on 16 vCPUs (AMD EPYC).", "RPBE single point of a molecule in the DFT code, with a search for lower electronic states (15 atoms): 13 s on 16 vCPUs (AMD EPYC)."]}